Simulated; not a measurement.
{"formula": "AuAlS2", "space_group": "P2/c", "property": "refractive index and optical absorption", "method": {"name": "r²SCAN by independent particles, moved to HSE06's gap, without excitons, local fields, phonons or spin–orbit coupling", "program": "dft", "known_error": "In our tests on 54 crystals with direct gaps over 1.2 eV, it missed the refractive index measured below the gap by 3% on average, while Abbe numbers were about a quarter too high, and absorption near the edge was often only half the measured."}, "notes": ["If p, d or f levels of Au form a band edge, spin–orbit coupling mixes them, which can shrink the spread between polarisations.", "The onsets share the error of HSE06's gap. In our tests on 150 semiconductors to which it gave 1 to 4 eV, HSE06 missed the measured gap by 0.3 eV on average, and was up to about 1 eV too narrow in ionic ones.", "The remaining notes are on the crystal's structure and ground state.", "With spin–orbit coupling a gap in r²SCAN is usually too narrow, so it needn't be nearer the real one than the gap without."], "caution": "Some of these results are doubtful; see the notes after them.", "structure": {"cell": {"a": 6.961, "b": 3.553, "c": 6.133, "beta": 97.28}, "sites": [["Au", "2a", 0, 0, 0], ["Al", "2f", 0.5, 0.2325, 0.25], ["S", "4g", 0.3134, 0.2468, 0.5529]], "relaxed_in": "r²SCAN", "starting_structure": "a calculated one from the Alexandria database"}, "values": {"refractive_index_at_long_wavelengths": 2.76, "electronic_permittivity": 7.63, "refractive_index_at_589_nm": 3.08, "refractive_index_at_589_nm_by_polarisation": {"along b": 2.69, "at 3° from a": 3.14, "nearly perpendicular to the ab plane": 3.37}, "birefringence_at_long_wavelengths": 0.371, "birefringence_at_589_nm": 0.676, "abbe_number": null, "onset_of_direct_absorption_at_1_per_μm_eV": 2.17, "onset_above_band_gap_eV": 0.88, "onset_of_direct_absorption_at_10_per_μm_eV": 2.92, "direct_absorption_at_589_nm_per_μm": 0, "efficiency_of_an_ideal_solar_cell_0.5_μm_thick_by_direct_absorption_percent": 9.6}, "ground_state": {"method": "r²SCAN", "program": "dft", "energy_above_hull_meV_per_atom": 53, "magnetic_order": "none"}, "notes_on_the_results": {"notes": ["Every transition is moved up by 0.48 eV, which makes the least direct gap 2.17 eV, as in HSE06. The band gap in HSE06 is 1.29 eV, and without phonons nothing is absorbed between the two.", "The transition across r²SCAN's least direct gap, at Γ, is allowed: its Kane energy 2|p|²/m is 3.12 eV, as a mean over polarisations.", "Some polarisation reaches 1 per μm at 2.17 eV, and at 2.96 eV all of them do, a spread of 0.79 eV. The first polarisation lies nearly perpendicular to the ab plane and the last nearly perpendicular to the bc plane, 72° apart.", "Up to 9 eV, the mean ε₂, smoothed by 0.1 eV, has a peak of 10 at 5.1 eV.", "The mean index rises by 0.1926 from 656 to 486 nm, for an Abbe number of 10.8, which doesn't count, since the crystal absorbs at or near those wavelengths.", "Sunlight (AM1.5G) offers 36.1 mA/cm² above the band gap of 1.29 eV, of which a film 500 nm thick on a mirror, with no reflection at its front, absorbs 10.9 by direct transitions. With only the radiative loss of a perfect absorber with that gap, a film's efficiency would be 9.6%. With so indirect a gap a real film also absorbs with a phonon's help, as silicon does, and could be far more efficient.", "Spin–orbit coupling, which is left out, narrows the least direct gap by 0.18 eV, and may move the onsets by as much. The absorption at 589 nm could then be much stronger.", "The remaining notes are on the crystal's structure and ground state.", "The crystal lies 53 meV per atom above another structure of this formula, one from OQMD in space group R-3m.", "At its size, the gap in r²SCAN is typically 20 to 40% too narrow, by our tests, and can be under half the real one."]}, "run_times": {"this_property": ["HSE06 single point with band energies (8 atoms, 96 k-points, bands at 1 k-point): 19 s on 16 vCPUs (Intel Xeon).", "r²SCAN single point with independent-particle optics (8 atoms, 210 k-points, 105-point k-mesh for the optics, 65 bands, k·p interpolation between the k-points): 49 s on 4 vCPUs (Intel Xeon).", "r²SCAN single point with independent-particle optics (8 atoms, 210 k-points, 1 k-point for the optics, 14 empty bands): 21 s on 4 vCPUs (Intel Xeon).", "Together these used 9.7 vCPU-minutes."]}}